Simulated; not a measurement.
{"material": "amorphous SiO₂/largely crystalline HfO₂ with an oxide layer of 75% Ce and 25% Eu", "family": "dipole layers between amorphous silica and largely crystalline hafnia", "design": {"dopant": "Eu", "codopant": "Ce", "share": 75}, "added_cations_1e14_per_cm2": {"Ce": 5.44, "Eu": 1.81}, "method": "Learned potentials made this structure. NEP89 quenched the two films, and PET-MAD relaxed them, and then, with every mass set to 25 u, melted the middle of the stack at 5000 K, held it at 3200 K for 4.5 ps, cooled it to 1400 K in 9 ps and then to 100 K, and relaxed it. r²SCAN in VASP at 420 eV (PAW, Γ point, dipole correction) then relaxed it for up to 12 steps, towards 0.12 eV/Å. Atoms tagged 0 stayed where the potentials put them, and those tagged 2 moved as one body. A threshold shift is the vacuum step of a blank, which is the same stack with a layer of HfO₂, less this stack's. The learned potential is poor for open 4f shells, so it melted Y in place of Eu, and only the DFT relaxation tells the two apart. There Eu is trivalent, with its 4f electrons held in the core, so their levels are left out of the gap. Our DFT code has no PAW file of Eu, Gd or Yb with 4f in the core, so VASP calculated these cells. The undoped ones are our DFT code's.", "check_against_measurements": "This method missed its check: for six elements, differences between mean shifts were 0.32 V off, where 0.25 was allowed and predicting no change gives 0.44. That supports a large change's direction, and not its size. The other quantities are unchecked. No measured shift was compared for Ce. No measured shift was compared for Eu.", "limits": "There is no silicon channel, gate metal or fixed charge, and the layer was put at the interface by hand. The potentials have no explicit long-range electrostatics. PET-MAD's energies favour large dipoles more than r²SCAN's do, so it probably exaggerates differences between layers. The slab's free faces can set its gap. The melt's height is fixed by an assumed volume for each oxide, which the added thickness mostly repeats.", "note": "This is one small glass. Its step scatters from glass to glass by 0.6 to 1.2 V, depending on the layer, so only the mean of many is a prediction. A state's shares are of its weight inside VASP's PAW spheres, and another division would give other shares.", "zero_of_the_shifts": "The blank only adds HfO₂ to HfO₂, which should shift nothing, yet its vacuum step lies 0.26 ± 0.05 V from that of the stack with no layer, for an unknown cause. So the zero of these shifts is unsure by about that much, and those from the blank were mostly more negative than the measured ones.", "threshold_shift_of_all_cells_V": {"mean": -0.483, "standard_error": 0.062, "cells": 123, "mean_from_the_stack_with_no_layer": -0.203}, "r2SCAN": {"vacuum_step_hafnia_less_silica_eV": -0.587, "slab_gap_eV": 1.193, "highest_filled_state_shares": {"Si": 0.0, "O": 0.9, "Hf": 0.05, "Ce": 0.04, "Eu": 0.01}, "lowest_empty_state_shares": {"Si": 0.0, "O": 0.02, "Hf": 0.0, "Ce": 0.98, "Eu": 0.0}, "threshold_shift_V": 0.191, "largest_force_left_eV_per_angstrom": 0.102, "dopants": {"Ce": {"effective_coordination_number": 5.17, "oxygen_bond_angstrom": 2.259, "share_of_its_oxygens_on_Si": 0.52, "share_of_its_oxygens_on_Hf": 0.48}, "Eu": {"effective_coordination_number": 5.46, "oxygen_bond_angstrom": 2.282, "share_of_its_oxygens_on_Si": 0.75, "share_of_its_oxygens_on_Hf": 0.5}}, "Si_O_Si_bridges": 38, "oxygens_on_one_Si": 20, "O_O_bonds": 0}, "structure_from_the_learned_potentials": {"cell_angstrom": [10.5, 10.5, 31.0], "elements": "Si O O Si Si Si Si O O Si Si O Si O O O O O O Si O O Si O O O O Si O Si O Si O O O O O O Si O O O Si O Si O Si Si O Si O Si Si O O Si O O O O O O O Si O Si O O O O O O O O O O Hf O O O O O O Hf Hf O Hf Hf Hf Hf O Hf O O Hf Hf Hf O O O O O O Hf Hf O O O O O O O Hf O O Hf O O O O O Hf O Hf O O O O O O O Hf O Hf O Hf Hf O O O Hf O Hf Hf O Ce Ce O O O O Ce Eu O O O O Ce O O Eu Ce O O O O Ce", "tags": "11100111110010101000110110011010100010101011100001110010100110110111010111121121121111111211121121112122112111212211122121112212122112112111221111111111111111111111111", "positions_angstrom": [[10.161, 0.355, 11.379], [3.526, 4.466, 11.008], [3.279, 9.217, 16.832], [3.596, 3.694, 6.872], [5.059, 10.08, 8.692], [8.5, 2.528, 12.193], [4.243, 9.876, 11.676], [0.186, 9.914, 12.554], [8.676, 0.934, 11.764], [4.49, 8.688, 17.758], [6.963, 6.134, 8.459], [6.933, 4.547, 8.75], [0.032, 8.391, 13.124], [4.485, 0.013, 5.481], [3.92, 4.922, 16.623], [4.47, 0.942, 7.996], [0.396, 4.999, 11.926], [0.477, 1.61, 8.139], [4.698, 9.013, 7.544], [1.615, 8.083, 7.331], [4.362, 8.511, 12.517], [10.163, 6.01, 9.599], [4.222, 6.594, 6.825], [3.55, 6.333, 13.733], [8.333, 3.51, 10.922], [10.227, 4.294, 7.481], [6.672, 10.283, 8.858], [6.239, 7.02, 15.99], [4.882, 7.24, 16.982], [5.058, 1.201, 6.478], [7.236, 2.402, 13.228], [3.952, 9.093, 6.08], [9.981, 10.264, 9.916], [4.401, 7.62, 5.544], [2.312, 8.982, 6.122], [0.42, 6.954, 7.258], [7.268, 2.703, 16.15], [8.428, 6.353, 7.757], [3.047, 3.603, 9.736], [5.656, 6.439, 7.567], [2.722, 2.462, 12.829], [4.059, 3.789, 8.42], [2.282, 1.503, 11.604], [3.141, 2.044, 10.309], [7.276, 3.276, 9.68], [4.502, 2.638, 6.028], [7.608, 0.792, 7.959], [0.862, 3.185, 7.956], [8.03, 2.126, 8.831], [7.103, 7.035, 11.391], [9.105, 8.491, 13.942], [10.017, 6.103, 11.214], [9.959, 5.845, 7.997], [2.048, 3.235, 6.856], [7.192, 8.561, 11.907], [10.395, 0.1, 8.393], [6.813, 7.02, 9.797], [1.39, 3.783, 9.383], [3.802, 5.15, 6.224], [4.454, 9.618, 10.094], [5.835, 6.322, 12.19], [8.996, 0.065, 7.53], [0.499, 2.512, 15.676], [4.84, 7.128, 13.211], [0.916, 9.347, 8.132], [0.57, 4.12, 15.849], [5.949, 2.735, 10.408], [5.772, 7.54, 14.511], [6.688, 1.162, 6.643], [0.091, 7.535, 11.763], [2.917, 7.122, 7.74], [8.434, 6.156, 11.644], [3.629, 0.253, 21.467], [9.635, 2.656, 20.43], [0.949, 10.313, 15.697], [6.72, 0.39, 25.519], [8.976, 2.471, 14.999], [4.008, 8.578, 19.348], [8.65, 6.166, 23.878], [4.862, 3.606, 14.215], [1.462, 3.514, 20.961], [9.914, 4.126, 23.137], [6.644, 8.543, 21.153], [9.911, 0.596, 19.258], [7.749, 6.901, 20.139], [2.914, 3.746, 18.852], [4.304, 2.215, 19.192], [4.842, 7.353, 20.966], [0.174, 2.494, 22.201], [5.247, 5.967, 24.388], [9.03, 7.56, 21.685], [5.526, 2.529, 22.677], [0.568, 1.941, 18.307], [3.56, 9.558, 24.346], [6.943, 0.263, 20.693], [10.356, 6.061, 22.44], [7.586, 7.745, 23.172], [4.217, 2.868, 21.173], [5.951, 9.332, 17.694], [5.739, 3.775, 18.722], [6.632, 4.968, 25.362], [7.674, 7.684, 16.32], [0.352, 7.667, 23.642], [5.48, 10.009, 24.328], [0.639, 7.363, 19.045], [8.891, 10.177, 20.822], [7.394, 2.833, 23.429], [5.945, 6.488, 22.519], [7.9, 5.083, 20.795], [3.776, 5.635, 20.715], [1.972, 2.63, 23.263], [3.339, 8.178, 21.922], [2.724, 0.701, 23.091], [6.045, 8.037, 24.498], [9.691, 2.855, 13.197], [5.388, 3.67, 16.097], [2.451, 6.663, 18.308], [6.365, 0.422, 22.711], [4.606, 4.253, 23.365], [5.291, 0.46, 12.283], [3.493, 6.698, 24.89], [2.94, 4.297, 22.058], [0.864, 9.562, 18.665], [2.389, 9.764, 20.262], [8.528, 9.424, 23.79], [9.872, 0.958, 23.233], [2.747, 10.471, 11.84], [8.884, 2.554, 25.468], [8.935, 10.128, 17.694], [1.82, 5.792, 22.856], [4.44, 1.444, 23.915], [0.52, 3.813, 19.167], [7.965, 1.422, 18.993], [8.162, 1.082, 24.349], [2.901, 0.76, 18.916], [10.219, 9.458, 22.395], [8.286, 4.209, 24.563], [0.923, 8.354, 20.861], [0.894, 0.538, 21.126], [0.294, 7.274, 16.863], [2.443, 7.825, 23.646], [1.438, 9.756, 23.394], [7.656, 3.439, 19.651], [4.055, 5.371, 18.575], [6.605, 5.433, 16.153], [7.161, 10.017, 13.48], [2.141, 0.831, 16.877], [0.784, 4.709, 17.332], [8.633, 0.502, 15.134], [4.576, 1.992, 17.02], [5.572, 0.657, 19.349], [9.734, 9.098, 16.042], [8.822, 5.822, 16.944], [1.597, 4.942, 14.928], [9.068, 7.217, 18.754], [1.094, 7.935, 14.279], [9.52, 4.483, 15.413], [5.08, 2.786, 12.323], [9.007, 4.218, 18.411], [6.793, 2.262, 21.08], [2.225, 4.692, 12.822], [2.342, 6.881, 15.855], [6.059, 10.431, 15.102], [0.711, 1.577, 11.275], [0.3, 5.741, 20.264], [5.89, 6.542, 19.373], [6.818, 0.62, 17.051]]}, "structure_after_r2SCAN": {"cell_angstrom": [10.5, 10.5, 31.0], "elements": "Si O O Si Si Si Si O O Si Si O Si O O O O O O Si O O Si O O O O Si O Si O Si O O O O O O Si O O O Si O Si O Si Si O Si O Si Si O O Si O O O O O O O Si O Si O O O O O O O O O O Hf O O O O O O Hf Hf O Hf Hf Hf Hf O Hf O O Hf Hf Hf O O O O O O Hf Hf O O O O O O O Hf O O Hf O O O O O Hf O Hf O O O O O O O Hf O Hf O Hf Hf O O O Hf O Hf Hf O Ce Ce O O O O Ce Eu O O O O Ce O O Eu Ce O O O O Ce", "tags": "11100111110010101000110110011010100010101011100001110010100110110111010111121121121111111211121121112122112111212211122121112212122112112111221111111111111111111111111", "positions_angstrom": [[10.1, 0.451, 11.39], [3.539, 4.49, 11.0], [3.1, 9.708, 16.894], [3.596, 3.694, 6.872], [5.059, 10.08, 8.692], [8.517, 2.664, 12.177], [4.199, 9.988, 11.662], [0.085, 10.022, 12.594], [8.621, 1.059, 11.779], [4.278, 9.108, 17.811], [6.963, 6.134, 8.459], [6.933, 4.547, 8.75], [-0.1, 8.514, 13.179], [4.485, 0.013, 5.481], [3.711, 5.335, 16.657], [4.47, 0.942, 7.996], [0.342, 5.1, 11.933], [0.477, 1.61, 8.139], [4.698, 9.013, 7.544], [1.615, 8.083, 7.331], [4.32, 8.632, 12.502], [10.128, 6.069, 9.61], [4.222, 6.594, 6.825], [3.472, 6.502, 13.78], [8.39, 3.589, 10.866], [10.227, 4.294, 7.481], [6.672, 10.283, 8.858], [6.03, 7.398, 16.047], [4.646, 7.681, 16.967], [5.058, 1.201, 6.478], [7.23, 2.681, 13.221], [3.952, 9.093, 6.08], [9.971, 10.321, 9.932], [4.401, 7.62, 5.544], [2.312, 8.982, 6.122], [0.42, 6.954, 7.258], [7.018, 3.041, 16.108], [8.428, 6.353, 7.757], [3.048, 3.621, 9.73], [5.656, 6.439, 7.567], [2.717, 2.532, 12.816], [4.059, 3.789, 8.42], [2.244, 1.571, 11.602], [3.13, 2.07, 10.31], [7.295, 3.291, 9.676], [4.502, 2.638, 6.028], [7.608, 0.792, 7.959], [0.862, 3.185, 7.956], [8.03, 2.126, 8.831], [7.037, 7.1, 11.4], [8.997, 8.656, 14.042], [9.941, 6.19, 11.224], [9.959, 5.845, 7.997], [2.048, 3.235, 6.856], [7.131, 8.63, 11.932], [10.395, 0.1, 8.393], [6.776, 7.026, 9.799], [1.39, 3.783, 9.383], [3.802, 5.15, 6.224], [4.424, 9.678, 10.096], [5.76, 6.424, 12.23], [8.996, 0.065, 7.53], [0.236, 2.764, 15.756], [4.762, 7.263, 13.224], [0.916, 9.347, 8.132], [0.333, 4.372, 15.844], [5.981, 2.798, 10.473], [5.67, 7.788, 14.499], [6.688, 1.162, 6.643], [-0.063, 7.637, 11.826], [2.917, 7.122, 7.74], [8.355, 6.197, 11.663], [3.391, 0.694, 21.493], [9.392, 3.138, 20.466], [0.757, 10.599, 15.729], [6.479, 0.887, 25.523], [8.723, 2.748, 14.942], [3.726, 8.994, 19.379], [8.409, 6.663, 23.883], [4.72, 3.858, 14.231], [1.216, 4.008, 20.981], [9.673, 4.623, 23.142], [6.403, 9.029, 21.151], [9.658, 1.058, 19.299], [7.528, 7.416, 20.125], [2.699, 4.166, 18.87], [4.087, 2.653, 19.256], [4.61, 7.812, 20.985], [-0.064, 2.995, 22.225], [5.007, 6.464, 24.393], [8.78, 8.034, 21.695], [5.28, 3.035, 22.702], [0.347, 2.376, 18.386], [3.32, 10.055, 24.351], [6.71, 0.746, 20.724], [10.115, 6.56, 22.473], [7.346, 8.242, 23.177], [3.941, 3.316, 21.219], [5.764, 9.708, 17.826], [5.503, 4.214, 18.764], [6.392, 5.465, 25.367], [7.44, 8.116, 16.357], [0.112, 8.164, 23.647], [5.239, 10.506, 24.333], [0.432, 7.802, 19.078], [8.655, 10.663, 20.868], [7.153, 3.33, 23.433], [5.706, 6.982, 22.536], [7.667, 5.594, 20.758], [3.553, 6.088, 20.736], [1.731, 3.126, 23.268], [3.117, 8.629, 21.946], [2.484, 1.198, 23.096], [5.805, 8.534, 24.503], [9.68, 2.979, 13.219], [5.175, 4.044, 16.125], [2.244, 7.042, 18.3], [6.125, 0.919, 22.716], [4.365, 4.75, 23.37], [5.242, 0.584, 12.274], [3.253, 7.195, 24.895], [2.687, 4.775, 22.096], [0.641, 10.034, 18.669], [2.143, 10.234, 20.298], [8.288, 9.921, 23.794], [9.632, 1.455, 23.238], [2.69, 10.538, 11.844], [8.644, 3.05, 25.472], [8.693, 10.593, 17.75], [1.58, 6.289, 22.86], [4.2, 1.941, 23.919], [0.297, 4.238, 19.186], [7.728, 1.885, 19.037], [7.922, 1.579, 24.354], [2.683, 1.217, 18.968], [9.98, 9.953, 22.433], [8.046, 4.706, 24.568], [0.681, 8.828, 20.87], [0.662, 1.021, 21.142], [0.126, 7.665, 16.907], [2.203, 8.322, 23.651], [1.198, 10.253, 23.399], [7.438, 3.903, 19.7], [3.858, 5.767, 18.648], [6.383, 5.81, 16.247], [7.012, 10.076, 13.546], [1.9, 1.174, 16.947], [0.544, 5.074, 17.292], [8.433, 0.786, 15.151], [4.378, 2.418, 17.069], [5.347, 1.103, 19.373], [9.522, 9.471, 16.139], [8.661, 6.184, 16.916], [1.435, 5.121, 14.946], [8.879, 7.696, 18.763], [1.003, 8.058, 14.298], [9.305, 4.752, 15.351], [5.046, 2.915, 12.353], [8.794, 4.614, 18.428], [6.52, 2.754, 21.088], [2.197, 4.797, 12.856], [2.143, 7.059, 15.926], [5.896, 10.665, 15.112], [0.673, 1.659, 11.288], [0.081, 6.211, 20.255], [5.658, 7.014, 19.391], [6.584, 1.002, 17.096]]}, "run_times": ["melt and quench of 2 cells with the learned potential PET-MAD, 64 runs (167 atoms): 2,068 to 5,262 s each on 4 vCPUs (AMD EPYC, Intel Xeon).", "r²SCAN relaxation in VASP, 128 runs (167 atoms): 1,281 to 13,931 s each on 16 vCPUs (AMD EPYC, Intel Xeon).", "HSE06 single point in VASP, 4 runs (167 atoms): 1,666 to 3,541 s each on 16 vCPUs (AMD EPYC, Intel Xeon)."]}